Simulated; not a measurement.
{"formula": "LaAl3O6", "space_group": "C2/c", "property": "surface energy and band edges", "of": {"face": "(1 1 0)", "termination": "O, with LaAlO2 at 1.40 Å beneath it as cut"}, "method": {"name": "r²SCAN on a slab, with HSE06 for the band edges that are marked so", "program": "dft", "known_error": "In our tests on ten faces, ionisation energies were on average 0.4 eV off in HSE06 and 0.8 in r²SCAN, and up to 1.1 and 1.7 too low (MgO), and seven faces' affinities 0.3 and 0.4 eV off on average, and up to 0.9 and 1.2; the surface energy is untested."}, "notes": ["The band edges are the crystal's own, and leave out the face's states in the gap.", "The cut isn't flat, but goes round some atoms.", "The cut breaks 9.9 La–O (2.77 Å) and 5.0 Al–O (1.77 Å) bonds per nm², for the two new faces together.", "The slab is bare and stoichiometric. A learned potential (PET-OMat) chose its cut and starting positions, from which r²SCAN relaxed it, with its middle held. A reconstruction may have been missed.", "The remaining notes are on the crystal's structure and ground state.", "The gap in r²SCAN is typically 20 to 30% too narrow, by our tests."], "structure": {"cell": {"a": 10.785, "b": 8.888, "c": 6.23, "beta": 119.04}, "sites": [["La", "4e", 0, 0.1851, 0.25], ["Al", "4e", 0, 0.8084, 0.25], ["Al", "8f", 0.2042, 0.4411, 0.1754], ["O", "8f", 0.103, 0.2841, 0.0214], ["O", "8f", 0.1097, 0.0804, 0.6807], ["O", "8f", 0.1725, 0.4291, 0.4356]], "relaxed_in": "r²SCAN", "starting_structure": "a calculated one from the Alexandria database", "slab": {"atoms": 60, "thickness_A": 19.4, "surface_cell": {"a": 6.23, "b": 6.99, "gamma": 68.0}}}, "values": {"surface_energy_J_per_m2": 1.29, "ionisation_energy_eV": 8.32, "electron_affinity_eV": 3.65, "ionisation_energy_hse06_eV": 9.14, "electron_affinity_hse06_eV": 3.43, "gap_at_face_eV": 3.56, "filled_surface_states_above_valence_top_eV": 1.12, "tensile_surface_stress_averaged_over_directions_N_per_m": 0.6, "outer_atoms_move_out_from_slab_middle_A": {"O": -0.15}}, "ground_state": {"method": "r²SCAN", "program": "dft", "energy_above_hull_meV_per_atom": 103, "magnetic_order": "none"}, "notes_on_the_results": {"notes": ["Another cut of this face gives 1.16 J/m²."]}, "run_times": {"this_property": ["The learned potential PET-OMat, first guess at the structure, which DFT may not use (20 atoms): 7 s on 4 vCPUs (AMD EPYC).", "The learned potential PET-OMat, screening and relaxations of candidate slabs, 3 runs (at most 128 atoms): from 3.1 min (1 face) to 19 min (14 faces) on 16 vCPUs, summing to 25 min.", "r²SCAN relaxation in a fixed cell (80 atoms, 4 k-points, cell with vacuum, 7 steps): 37 s on 16 vCPUs (Intel Xeon).", "r²SCAN single point (80 atoms, 9 k-points, cell with vacuum): 19 s on 16 vCPUs (AMD EPYC).", "r²SCAN single point (20 atoms, 72 k-points): 25 s on 4 vCPUs (Intel Xeon Platinum 8488C).", "r²SCAN relaxation in a fixed cell, 6 runs (cell with vacuum): from 16 s (40 atoms, 9 k-points, 6 steps) to 47 s (120 atoms, 4 k-points, 7 steps) on 16 vCPUs (AMD EPYC), summing to 2.8 min.", "r²SCAN single point, 7 runs (cell with vacuum): from 12 s (40 atoms, 12 k-points) to 38 s (120 atoms, 9 k-points) on 16 vCPUs (AMD EPYC), summing to 2.2 min.", "r²SCAN single point, 4 runs: from 14 s (20 atoms, 48 k-points) to 23 s (40 atoms, 4 k-points, cell with vacuum) on 4 vCPUs (AMD EPYC), summing to 73 s.", "r²SCAN single point with band energies, 3 runs (cell with vacuum): from 33 s (60 atoms, 12 k-points, bands at 20 k-points) to 70 s (120 atoms, 9 k-points, bands at 14 k-points) on 16 vCPUs (AMD EPYC), summing to 2.5 min.", "r²SCAN single point with band energies, 2 runs (20 atoms, bands at 1 k-point): 10 s (3×3×3 k-mesh) and 11 s (32 k-points) on 4 vCPUs (AMD EPYC).", "HSE06 single point with band energies (20 atoms, 3×3×3 k-mesh, bands at 1 k-point): 13 s on 16 vCPUs (AMD EPYC).", "HSE06 single point, 3 runs (4 k-points, cell with vacuum): from 21 s (40 atoms) to 88 s (80 atoms) on 16 vCPUs (AMD EPYC), summing to 2.3 min.", "Together these used 9.8 vCPU-hours.", "These runs were for 4 cuts of its faces together."]}}